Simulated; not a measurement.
{"formula": "CdGa4As4Se", "space_group": "R3m", "property": "surface energy and band edges", "of": {"face": "(0 0 0 1)", "terminations": ["half a plane of Cd, with As at 2.59 Å beneath it as cut", "half a plane of Cd, with Se at 1.23 Å beneath it as cut"]}, "method": {"name": "r²SCAN on a slab", "program": "dft"}, "notes": ["The cut leaves half of one plane on each side, and a face that ends in a whole plane can have very different values.", "The cut breaks 10.6 Cd–Se (2.64 Å) and 3.5 Cd–As (2.59 Å) bonds per nm², for the two new faces together.", "The slab's two sides differ, so its energy and stress are their means, and any pair of numbers is in the order of the terminations.", "The slab is bare and stoichiometric. A learned potential (PET-OMat) chose its cut."], "caution": "Some of these results are doubtful; see the notes after them.", "structure": {"cell": {"a": 4.042, "c": 50.452}, "sites": [["Cd", "3a", 0, 0, 0], ["Ga", "3a", 0, 0, 0.1964], ["Ga", "3a", 0, 0, 0.4004], ["Ga", "3a", 0, 0, 0.5941], ["Ga", "3a", 0, 0, 0.7984], ["As", "3a", 0, 0, 0.0513], ["As", "3a", 0, 0, 0.2453], ["As", "3a", 0, 0, 0.4493], ["As", "3a", 0, 0, 0.8473], ["Se", "3a", 0, 0, 0.6422]], "relaxed_in": "r²SCAN", "starting_structure": "a calculated one from the Materials Project", "slab": {"atoms": 40, "thickness_A": 33.6, "surface_cell": {"a": 4.04, "b": 7.0, "gamma": 90.0}}}, "values": {"mean_surface_energy_J_per_m2": null, "ionisation_energy_eV": null, "electron_affinity_eV": null}, "ground_state": {"method": "r²SCAN", "program": "dft", "energy_above_hull_meV_per_atom": 24, "magnetic_order": "none"}, "notes_on_the_results": {"notes": ["As cut, the slab has an electric field inside, from a polar cut or from charge that passes between its sides, and it wasn't relaxed. Another termination of this face needn't have one. Such a field tilts a slab's levels, and makes its energy depend on its thickness. So its figures are unreliable, and none is given as a value.", "The remaining notes are on the crystal's structure and ground state.", "At its size, the gap in r²SCAN is typically 20 to 40% too narrow, by our tests, and can be under half the real one."], "on_the_method": {"known_error": "None applies, since it gives no value."}}, "run_times": {"this_property": ["The learned potential PET-OMat, first guess at the structure, which DFT may not use (10 atoms): 10 s on 4 vCPUs (Intel Xeon).", "The learned potential PET-OMat, screening and relaxations of candidate slabs, 5 runs (at most 128 atoms): from 37 s (1 face) to 5.0 min (14 faces) on 16 vCPUs (AMD EPYC), summing to 9.4 min.", "r²SCAN relaxation in a fixed cell, 5 runs (cell with vacuum): from 2.5 min (60 atoms, 8 k-points, 4 steps) to 10 min (120 atoms, 6 k-points, 8 steps) on 16 vCPUs (Intel Xeon), summing to 27 min.", "r²SCAN relaxation in a fixed cell (60 atoms, 6 k-points, cell with vacuum, 4 steps): 3.9 min on 4 vCPUs (Intel Xeon 6975P-C).", "r²SCAN single point, 8 runs: from 51 s (10 atoms, 136 k-points) to 11 min (90 atoms, 7 k-points, cell with vacuum) on 4 vCPUs, summing to 33 min.", "r²SCAN single point, 22 runs: from 14 s (60 atoms, 3 k-points, cell with vacuum) to 14 min (100 atoms, 28 k-points, cell with vacuum) on 16 vCPUs, summing to 70 min.", "r²SCAN single point with band energies, 3 runs (cell with vacuum): from 5.2 min (90 atoms, 7 k-points, bands at 15 k-points) to 7.9 min (90 atoms, 8 k-points, bands at 17 k-points) on 16 vCPUs, summing to 19 min.", "r²SCAN single point with band energies (10 atoms, 100 k-points, bands at 1 k-point): 29 s on 4 vCPUs (AMD EPYC 7R43).", "HSE06 single point with band energies (10 atoms, 100 k-points, bands at 1 k-point): 25 s on 16 vCPUs (AMD EPYC).", "HSE06 single point, 3 runs (cell with vacuum): from 2.3 min (60 atoms, 3 k-points) to 5.4 min (60 atoms, 4 k-points) on 16 vCPUs, summing to 12 min.", "Together these used 39 vCPU-hours.", "These runs were for 8 cuts of its faces together."]}}